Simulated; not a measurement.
{"formula": "ScCo6Ge4", "space_group": "P-6m2", "property": "magnetic ground state among collinear orders", "method": {"name": "r²SCAN", "program": "dft", "known_error": "On metals of V to Ni other than oxides and halides in our tests, it told rightly whether a magnet has a net moment or is an antiferromagnet in 82 of 96, made strong magnets' net moments 14% too large on average, and gave moments to 13 of 22 that have no magnetic order. Its competing phases and elements may have used any of our builds. Put on one zero, their energies agreed within 0.13 meV per atom in nine of ten, but about one magnetic run in fifty ended in another state."}, "notes": ["The moments are spins alone, and a site's is that within a sphere whose radius is about 0.4 of its atom's shortest bond.", "A label such as Co1 counts that element's sites, in the structure's order.", "r²SCAN puts the magnetic metals Cr, Fe and Co too low in energy beside many of their compounds, so one that has been made can seem unstable, most of all where that element is among its competing phases.", "Plain r²SCAN's moments in the antiferromagnetic metals that we tested were about right where the measured ones are large, but 1 to 2 μB too high where those are about 2 μB or less. Plain r²SCAN also gives moments, small or large, to many metals that have no magnetic order."], "caution": "Some of these results are doubtful; see the notes after them.", "values": {"magnetic_order": "antiferromagnetic", "kind_of_order_is_decided_in_this_method": true, "net_moment_μB_per_formula_unit": 0.0, "site_moments_μB": {"Co1": [0.94, -0.94, 0.53, -0.53], "Co2": [0.96, -0.96, 0.9, -0.9], "Ge1": [0.03, -0.03], "Ge2": [0.06, -0.06, 0.02, -0.02]}, "list_of_orders": [{"order": "the ground state's order (spins opposed in none of the Co2–Co2 pairs at 2.56 Å and 1/3 of the Co1–Co2 pairs at 2.76 Å)", "energy_meV_per_magnetic_atom": -2.9}, {"order": "parallel spins", "energy_meV_per_magnetic_atom": 0}, {"order": "spins opposed in none of the Co2–Co2 pairs at 2.56 Å and 2/3 of the Co1–Co2 pairs at 2.76 Å", "energy_meV_per_magnetic_atom": 7.8}]}, "structure": {"cell": {"a": 6.706, "c": 3.645}, "sites": [["Sc", "1a", 0, 0, 0], ["Co", "3j", 0.5375, 0.4625, 0], ["Co", "3k", 0.206, 0.794, 0.5], ["Ge", "1c", "1/3", "2/3", 0], ["Ge", "3k", 0.8106, 0.1894, 0.5]], "relaxed_in": "r²SCAN", "starting_structure": "a calculated one, made by putting other elements into a structure from the Materials Project or the Crystallography Open Database and relaxing it with the learned potential PET-OMat"}, "ground_state": {"method": "r²SCAN", "program": "dft", "energy_above_hull_meV_per_atom": 49}, "notes_on_the_results": {"notes": ["By their coarse meshes of k-points, the list's energies can be several meV off.", "Spins are parallel out to 2.60 Å, and opposed in 1/3 of the Co1–Co2 pairs at 2.76 Å and in none of the Co1–Co1 pairs at 3.65 Å. The spins form (100) layers 1.6 to 2.1 Å apart, three up and three down.", "This is the lowest state found from 14 collinear starts. The list's distances and energies, per Co, are from rougher runs with fewer k-points, on the structure relaxed from parallel spins. With the two compared states relaxed and with the full k-points, this state lies 4.7 meV per Co below parallel spins. The list leaves out further states, from +10.0 up.", "In its magnetic order, a distortion shifts atoms by up to 0.03 Å, which is averaged out in the structure that is given."]}}